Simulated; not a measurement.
{"formula": "IrAs3", "space_group": "Im-3", "property": "relaxed structure and ground state", "method": {"name": "r²SCAN", "program": "dft", "spin_orbit_shift_from": {"band gap": "r²SCAN+SOC", "formation energy": "r²SCAN+SOC"}, "in_general": "The crystal is relaxed with density functional theory in a plane-wave PAW code, using r²SCAN, a meta-GGA functional, with spin. DFT starts from a learned potential's guess (PET-MAD or PET-OMat) where that lies near the starting structure, and from the starting structure too where the guess goes far. A few collinear magnetic orders are tried wherever a moment survives, and the relaxation keeps the starting symmetry unless such an order lowers it. All this is at 0 K, for perfectly ordered crystals, without zero-point energy, spin–orbit coupling, a Hubbard U or long-range dispersion forces."}, "values": {"volume_Å3_per_atom": 19.29, "density_g_per_cm3": 8.97, "formation_energy_eV_per_atom": -0.495, "cohesive_energy_eV_per_atom": 4.43, "band_gap_eV": 0.39, "least_direct_gap_eV": 0.39, "formation_energy_with_spin_orbit_eV_per_atom": -0.488, "band_gap_with_spin_orbit_eV": 0.42, "magnetic_order": "none"}, "structure": {"cell": {"a": 8.514}, "sites": [["Ir", "8c", 0.25, 0.25, 0.25], ["As", "24g", 0, 0.1451, 0.3479]], "relaxed_in": "r²SCAN", "starting_structure": "a measured one from the Crystallography Open Database", "before_relaxation": {"space_group": "Im-3", "cell": {"a": 8.467}, "sites": [["Ir", "8c", 0.25, 0.25, 0.25], ["As", "24g", 0, 0.1454, 0.3477]]}}, "measured": ["Measured at an unlisted temperature: a = 8.467 Å (Acta Chemica Scandinavica A 28, 99, 1974; COD 9016517). The relaxed volume is 1.7% larger. In the measured cell, the relaxed fractional coordinates put every atom within 0.01 Å of its measured place."], "notes_on_the_results": {"notes": ["Relaxed IrAs₃: space group Im-3, 16 atoms in the primitive cell, 19.29 Å³ per atom, 8.97 g/cm³", "Neighbours: Ir has 6 As at 2.45 Å [IrAs₆ octahedron, angles 84 to 96°]. As has 2 Ir at 2.45 Å and 2 As at 2.47 and 2.59 Å.", "Formation energy: −0.495 eV per atom, from fcc Ir (space group Fm-3m) and black As (space group Cmce, not its usual form).", "Magnetism: no moments survive from a start with parallel spins.", "Band gap (r²SCAN): 0.39 eV, direct, at Γ.", "Band gap in r²SCAN, with spin–orbit coupling: 0.42 eV, against 0.39 eV without it. With it the gap is direct, or nearly so. That change is small, as is the mean one in the direct gaps, so these bands are taken not to be inverted by it.", "In r²SCAN the coupling raises the formation energy by 0.007 eV per atom, to −0.488."]}, "run_times": {"this_calculation": ["r²SCAN single point, 6 runs (16 atoms): from 6 s (32 k-points, light settings) to 23 s (5×5×5 k-mesh) on 4 vCPUs, summing to 80 s.", "r²SCAN relaxation (16 atoms, 4×4×4 k-mesh, 5 steps): 26 s on 4 vCPUs (Intel Xeon).", "r²SCAN single point with band energies (16 atoms, 5×5×5 k-mesh, bands at 35 k-points): 6 s on 16 vCPUs (AMD EPYC).", "r²SCAN single point with band energies, 2 runs (16 atoms, 5×5×5 k-mesh, bands at 2 k-points): 16 to 18 s each on 4 vCPUs (Intel Xeon).", "r²SCAN+SOC single point with band energies, 2 runs (16 atoms, 32 k-points): 11 s (with a search for the band edges over many further k-points) and 17 s (bands at 7 k-points) on 16 vCPUs (AMD EPYC).", "Together these used 18 vCPU-minutes."]}}